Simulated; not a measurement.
{"formula": "LaSi2", "space_group": "I4_1/amd", "property": "relaxed structure and ground state", "method": {"name": "r²SCAN+D4", "program": "dft", "in_general": "The crystal is relaxed with density functional theory in a plane-wave PAW code, using r²SCAN+D4, with spin. That is r²SCAN, a meta-GGA functional, with the D4 correction for dispersion forces. DFT starts from a learned potential's guess (PET-MAD or PET-OMat) where that lies near the starting structure, and from the starting structure too where the guess goes far. A few collinear magnetic orders are tried wherever a moment survives, and the relaxation keeps the starting symmetry unless such an order lowers it. All this is at 0 K, for perfectly ordered crystals, without zero-point energy, spin–orbit coupling or a Hubbard U. D4 adds an attraction between pairs of atoms, whose strength goes by their elements, their numbers of neighbours and their estimated charges, and a term for triples. For many elements the pairs' strength can change abruptly with the number of neighbours, which put steps of up to 40 meV per atom in the energies of their measured crystals as we scaled the cells. Such steps turned up with Be, Na, Mg, K, Ca, Cr, Mn, Fe, Co, Ni, Rb, Sr, Tc, Ru, Pd, In, Sn, Cs, Ba, Eu, Re, Os, Tl and Pb, though seldom with some of them. Smaller ones, of up to about 7 meV per atom, also turned up with some of the other elements, most often Mo and W."}, "structure": {"origin_choice": 2, "cell": {"a": 4.359, "c": 13.65}, "sites": [["La", "4a", 0, 0.75, 0.125], ["Si", "8e", 0, 0.25, 0.2897]], "relaxed_in": "r²SCAN+D4", "starting_structure": "a calculated one from the Materials Project", "before_relaxation": {"space_group": "I4_1/amd", "origin_choice": 2, "cell": {"a": 4.388, "c": 13.61}, "sites": [["La", "4a", 0, 0.75, 0.125], ["Si", "8e", 0, 0.25, 0.2892]]}}, "values": {"volume_Å3_per_atom": 21.61, "density_g_per_cm3": 5.0, "formation_energy_eV_per_atom": -0.724, "band_gap_eV": 0.0, "magnetic_order": "none"}, "notes_on_the_results": {"notes": ["Relaxed LaSi₂: space group I4_1/amd, 6 atoms in the primitive cell, 21.61 Å³ per atom, 5.00 g/cm³", "Neighbours: La has 12 Si (4 at 3.13 and 8 at 3.29 Å). Si has 3 Si (1 at 2.33 and 2 at 2.43 Å) and 6 La (2 at 3.13 and 4 at 3.29 Å).", "Formation energy: −0.724 eV per atom, from double hcp La (space group P6_3/mmc) and Si (space group Fd-3m).", "Magnetism: no moments. No lower state came from starting with parallel spins.", "Band gap (r²SCAN+D4): none, so it is a metal. The density of states at the Fermi level, averaged over about 0.1 eV, is 0.45 per eV per atom."]}, "run_times": {"this_calculation": ["r²SCAN+D4 single point, 5 runs (6 atoms): from 3 s (243 k-points, light settings) to 7 s (800 k-points) on 4 vCPUs (AMD EPYC), summing to 25 s.", "r²SCAN+D4 relaxation (6 atoms, 288 k-points, 8 steps): 9 s on 4 vCPUs (AMD EPYC).", "r²SCAN+D4 relaxation (6 atoms, 800 k-points, 5 steps): 7 s on 16 vCPUs (Intel Xeon).", "r²SCAN+D4 single point with band energies (6 atoms, 400 k-points, bands at 172 k-points): 9 s on 4 vCPUs (AMD EPYC).", "Together these used 4.7 vCPU-minutes."]}}